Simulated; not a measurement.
{"formula": "Ca3Ag2Ge", "space_group": "P-3m1", "property": "optical response and colour of a metal", "method": {"name": "r²SCAN", "program": "dft", "known_error": "In our tests on 21 metals, its reflectance near 633 nm missed the measured one by 4 percentage points in the median, but by 19 to 28 in copper, TiN and AuAl₂, and in an earlier test by 38 in VN."}, "notes": ["The spectrum is that of independent particles, without local fields or spin–orbit coupling. The free electrons' damping isn't calculated, but taken as 0.1 eV. The transitions between bands are smeared by 0.1 eV, and their lifetimes, which would smooth peaks and dips, are left out.", "A reflectance is a flat surface's at normal incidence, and the colour is that of its mirror reflection in daylight. They and ε are means over polarisations. The film is free-standing and has that mean ε, and the sunlight is AM1.5G. The sphere is far smaller than the wavelength, and a value for a range is a mean over photon energy. The dip is the lowest clear local minimum from 390 to 750 nm, and its place is only rough.", "r²SCAN puts the filled d bands of Ag too high, so any transitions from them begin too low, in a true metal by some tenths of an eV.", "The lowest plasmon is taken as the first energy at which ε₁ rises through zero with an ε₂ under 2, or under 5 if that zero is sharp. The strongest peak of energy loss can lie far higher. Over 8 eV ε₁ often grazes zero, so the plasmon can be many eV wide, and another zero could have counted. Its energy hasn't been tested against measurement."], "structure": {"cell": {"a": 5.15, "c": 12.686}, "sites": [["Ca", "2c", 0, 0, 0.2443], ["Ca", "2d", "1/3", "2/3", 0.0815], ["Ca", "2d", "1/3", "2/3", 0.5881], ["Ag", "1a", 0, 0, 0], ["Ag", "1b", 0, 0, 0.5], ["Ag", "2d", "1/3", "2/3", 0.3366], ["Ge", "2d", "1/3", "2/3", 0.831]], "relaxed_in": "r²SCAN", "starting_structure": "a calculated one from the Alexandria database"}, "values": {"unscreened_plasma_energy_of_free_electrons_eV": 3.32, "least_unscreened_plasma_energy_over_polarisations_eV": 3.15, "polarisation_of_plasmon_and_onset": "none, as they are those of the mean ε", "lowest_plasmon_eV": 11.25, "interband_onset_eV": null, "reflectance_percent": {"450 nm": 47, "550 nm": 52, "633 nm": 56, "650 nm": 57}, "permittivity_at_633_nm": {"ε1": -5.4, "ε2": 11}, "dip_in_reflectance": {"wavelength_nm": 410, "reflectance_percent": 45}, "interband_ε2": {"0.5 eV": 49, "0.75 eV": 43, "1 eV": 50, "1.25 eV": 29, "1.5 eV": 19, "2 eV": 11, "3 eV": 8.0, "5 eV": 4.2}, "plasmonic_quality_−ε1/ε2_at_633_nm": 0.49, "colour_CIELAB": {"L*": 78, "a*": 2, "b*": 6, "C*": 6}, "sunlight_absorbed_by_an_opaque_piece_percent": 39, "daylight_through_a_10_nm_film_percent": 40, "width_of_hyperbolic_range_eV": 0.0, "absorption_of_a_small_sphere_in_water_um2_per_um3": {"400 to 700 nm": 28, "700 to 1350 nm": 5.5}, "mean_interband_ε2_from_800_to_2500_nm": 38}, "ground_state": {"method": "r²SCAN", "program": "dft", "energy_above_hull_meV_per_atom": 49, "magnetic_order": "none"}, "notes_on_the_results": {"notes": ["The free electrons' plasma energy is 3.32 eV (3.4 across c and 3.2 along c). The mean ε₁ first rises through zero at 0.71 eV, but with an ε₂ of 46 that is too damped to count as a plasmon. The lowest zero that is sharp, or has little loss, is the plasmon at 11.25 eV.", "Up to 8 eV, the mean ε₂ of the transitions between bands has a local peak of 5.1 at 5.4 eV. It is already over 1 at 0.3 eV, the lowest energy that is looked at, so no onset is given. A clear window, in which it stays under 1 just above the plasmon, is looked for only where the plasmon lies under 5 eV.", "At 633 nm, depending on the polarisation, it reflects 58% across c and 54% along c, a contrast of 4 points.", "Between 0.5 and 5 eV, a small sphere of it in water absorbs with its most prominent peak at 3.96 eV, where its cross-section for each volume is 96 μm² per μm³ and ε is −2.1 + 3.9i. The sphere's plasmon needs ε₁ near −3.5 and a small ε₂."]}, "run_times": {"this_property": ["r²SCAN single point with independent-particle optics (12 atoms, 243 k-points, 111 empty bands, k·p interpolation between the k-points): 68 min on 4 vCPUs (Intel Xeon 6975P-C)."]}}